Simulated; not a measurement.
{"formula": "AgCuF5", "space_group": "C2/m", "property": "magnetic ground state among collinear orders", "method": {"name": "r²SCAN+U+rVV10 (U = 3 eV on Cu)", "program": "dft", "known_error": "It can choose the wrong order, or give one to a crystal that really has none, and on three antiferromagnets of divalent Cu in our tests, r²SCAN with a U made the strongest coupling 1.3 to 1.9 times the measured one. Its competing phases and elements may have used one too. Put on one zero, their energies agreed within 0.13 meV per atom in nine of ten, but about one magnetic run in fifty ended in another state."}, "notes": ["The moments are spins alone, and a site's is that within a sphere whose radius is about 0.4 of its atom's shortest bond.", "A label such as Cu2 counts that element's sites, in the structure's order.", "Where Cu is beyond divalent, the gap and the moments can be false: r²SCAN with a U gave both to LaCuO₃, whose films are paramagnetic metals (Wang et al., arXiv:2504.07369, 2025).", "With a U, an order of the d orbitals can distort a crystal far more than it really does."], "caution": "Some of these results are doubtful; see the notes after them.", "structure": {"cell": {"a": 10.616, "b": 5.586, "c": 7.148, "beta": 110.71}, "sites": [["Ag", "4i", 0.3634, 0, 0.1817], ["Cu", "2a", 0, 0, 0], ["Cu", "2c", 0, 0, 0.5], ["F", "4i", 0.0634, 0, 0.2825], ["F", "8j", 0.1291, 0.2403, 0.6152], ["F", "8j", 0.1298, 0.2389, 0.0187]], "relaxed_in": "r²SCAN+U+rVV10 (U = 3 eV on Cu)", "starting_structure": "a calculated one from the Alexandria database"}, "values": {"magnetic_order": "ferrimagnetic", "kind_of_order_is_decided_in_this_method": true, "net_moment_μB_per_formula_unit": 1.0, "magnetisation_T": 0.12, "site_moments_μB": {"Ag": -0.47, "Cu2": 1.17, "Cu1": 1.16, "F1": 0.19, "F3": 0.04}}, "ground_state": {"method": "r²SCAN+U+rVV10", "program": "dft", "energy_above_hull_meV_per_atom": 42}, "notes_on_the_results": {"notes": ["By their coarse meshes of k-points, the list's energies can be several meV off.", "The crystal's relaxation began in space group Cmcm with 14 atoms in the primitive cell, and didn't keep that symmetry.", "Another structure of this formula, one built by analogy with a form of CuAuF₅, in space group P-1, lies 33 meV per atom below the crystal.", "The pairs that F bridges at over 140° are Cu–F–Cu at 3.57 Å (141°), all parallel.", "This is the lowest state found from 21 collinear starts. The list's distances and energies, per Cu, are from rougher runs with fewer k-points, on one structure from earlier in the search, far from the final one. The lowest of them had no final run. Some spins of a parallel start turned over by themselves, so there is no relaxed parallel state to compare with. The list leaves out further states, from −131 up.", "The state that parallel spins led to gains 127 meV per Cu by a distortion that changes the crystal's symmetry, to which an opposed order led.", "The electrons with a U may settle in several states, and this is the lowest that a search found in this cell. The orbitals with a U have less symmetry than the starting structure, and the atoms were free to follow.", "The crystal has moments on Ag, which has no U, and in our tests on such compounds so narrow a gap in r²SCAN+U+rVV10 was typically a seventh of HSE06's."]}}